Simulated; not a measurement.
{"formula": "Ni6AlGe", "space_group": "P4/mmm", "property": "electric field gradients and quadrupole couplings", "method": {"name": "r²SCAN", "program": "our DFT code", "known_error": "In our tests on 74 crystals, none a known magnet or with a U, 83 quadrupole couplings lay typically 10% from the measured ones, but small ones can be far off, and in four salts with nearly degenerate d orbitals Fe's Mössbauer splittings were mostly 1.6 to 3 times too large."}, "notes": ["The gradients are for atoms at rest. Vzz is the tensor's principal value of largest size. A coupling is the size of eQVzz/h, for the isotope's tabulated quadrupole moment Q (Stone, IAEA, INDC(NDS)-0833, 2021). A site's number counts its element's sites in the structure's order.", "The gradients are those of the magnetic state, whose order, uneven filling of the orbitals or slight distortion can give a site a gradient or an asymmetry that the structure's symmetry forbids. Where it makes a site's atoms differ, the largest is given. An NQR line leaves out the hyperfine field of that order, which would split it."], "caution": "Some of these results are doubtful; see the notes after them.", "values": {"sites": {"Ni1": {"Vzz_1e21_V_per_m2": -3.05, "asymmetry": 0.85, "isotope": "61Ni", "quadrupole_coupling_size_MHz": 12.0, "highest_NQR_line_MHz": 6.65}, "Ni2": {"Vzz_1e21_V_per_m2": -2.93, "asymmetry": 0.03, "isotope": "61Ni", "quadrupole_coupling_size_MHz": 11.5, "highest_NQR_line_MHz": 5.73}, "Al": {"Vzz_1e21_V_per_m2": -0.03}, "Ge": {"Vzz_1e21_V_per_m2": -0.43, "asymmetry": 0.0, "isotope": "73Ge", "quadrupole_coupling_size_MHz": 2.03, "highest_NQR_line_MHz": 0.338}}}, "structure": {"cell": {"a": 4.991, "c": 3.529}, "sites": [["Ni", "2e", 0, 0.5, 0.5], ["Ni", "4j", 0.2496, 0.2496, 0], ["Al", "1b", 0, 0, 0.5], ["Ge", "1d", 0.5, 0.5, 0.5]], "relaxed_in": "r²SCAN", "starting_structure": "a calculated one from the Alexandria database"}, "ground_state": {"method": "r²SCAN", "program": "our DFT code", "energy_above_hull_meV_per_atom": 2, "magnetic_order": "ferromagnetic"}, "notes_on_the_results": {"notes": ["By Löwdin's projections, Al's p orbital along the axis of Vzz holds 0.85 electrons, and the two across it 0.85 each on average. These counts move charge from anions to cations, so they compare only between sites with like neighbours, and to about 0.03 electron. In our tests an imbalance of under 0.2 electron followed the gradient poorly.", "The gradient at Ni1 and Ni2 is less sure than the known error says. In our repeats of gradients over 0.3 × 10²¹ V/m² that passed our other checks, our DFT code's and VASP's sizes differed by over a quarter at 17 of 48 sites of Ni and 12 of 44 of Ir, against 4% of all others.", "At Ni1, Ni2 and Ge, a coarser mesh of k-points may change the gradient by up to a quarter, or by 0.04 × 10²¹ V/m² where it is small.", "At Al the asymmetry comes out as 0.00, with Vzz along c, and 27Al's coupling and highest NQR line as 0.112 and 0.034 MHz. Only Vzz is given as a value, and it shows only that the gradient is near zero, since in a metal so small a one may be mostly the k-mesh's noise.", "Where the asymmetry is near 1, Vzz's sign and axis say little.", "The remaining notes are on the crystal's structure and ground state.", "DFT often gives a metal weak moments that the real one lacks, so this one's may not be real."]}, "run_times": {"this_property": ["Our DFT code, r²SCAN single point with electric field gradients, 2 runs (8 atoms, spin-polarised): 36 s (2,106 k-points) and 56 s (4,536 k-points) on 16 vCPUs (AMD EPYC).", "Our DFT code, r²SCAN single point (8 atoms, 980 k-points, spin-polarised): 54 s on 4 vCPUs (AMD EPYC).", "Together these used 28 vCPU-minutes."]}}